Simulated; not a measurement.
{"formula": "UIrSi3", "space_group": "I4mm", "property": "orbital make-up of the electronic states", "method": {"name": "r²SCAN, with Löwdin's projections of the states", "program": "our DFT code", "known_error": "In our tests on 61 crystals, our DFT code and VASP agreed within 0.05 eV on a centre and 1 point on a share nine times in ten, but another choice of orbitals often changes a share by 10 to 60% of itself, and typically moves a centre by 0.1 eV, or by 0.3 for an early metal's d and 0.7 for a metal's p."}, "notes": ["Our DFT code projects the states on free atoms' orbitals, made orthogonal by Löwdin's method, and our own script averages over energy, so counts and shares are approximate.", "A shell's centre is the mean energy of the middle 80% of its filled states, over all its element's atoms, and its marks are the means around their 10% and 90% points. Its count includes its share of the bonds, so a formally empty shell has one too.", "Energies are from the Fermi level, and states are counted down to −12 eV, or −17 for U 6d and Si 3p. A shell may have gaps between its marks, so its centre is a mean and needn't be a level. Weight in a distant band can pull a mark far out, and the centre too.", "In reality the 5f states of U are much changed by spin–orbit coupling and by correlation, which are left out, so their figures are only a rough guide.", "Densities of states are of both spins, and are converged to about 5%, except beside narrow peaks and in dips. Those at the Fermi level are averaged over about 0.1 eV, so beside a steep edge they take in its tail.", "The rest of the states lies in shells that aren't named, such as most elements' outer s, or in no orbital, as between the atoms. Most metals' empty p shells aren't projected on, so their neighbours' counts and shares take in part of that weight.", "The d shell of U is wide enough to take in part of the neighbours' states, so its weight in the filled states and at the Fermi level can be too high.", "These states are calculated without spin–orbit coupling, which would split Ir 5d.", "The remaining notes are on the crystal's structure and ground state.", "A partly filled 5f shell has several states in r²SCAN, and a calculation can end in one that is up to 0.1 eV per atom above the lowest, with another gap and another ranking of the magnetic orders. In our tests, r²SCAN's volumes for metals with moments on uranium ran from 4% too small to 7% too large.", "DFT can miss strong correlation in the 5f bands of uranium, so the real states at the Fermi level may be quite different.", "r²SCAN can give a metal moments that are too large, or that the real one lacks, and can choose the wrong order."], "caution": "The crystal's structure or ground state is in some doubt; see the notes after the results.", "values": {"filled_shells": {"U 6d": {"electrons_per_atom": 2.7, "centre_eV": -3.98, "lower_mark_eV": -9.5, "upper_mark_eV": -1.0}, "U 5f": {"electrons_per_atom": 3.1, "centre_eV": -0.6, "lower_mark_eV": -2.5, "upper_mark_eV": -0.2}, "Ir 5d": {"electrons_per_atom": 8.0, "centre_eV": -4.09, "lower_mark_eV": -6.5, "upper_mark_eV": -1.9}, "Si 3p": {"electrons_per_atom": 2.6, "centre_eV": -4.4, "lower_mark_eV": -8.9, "upper_mark_eV": -1.3}}, "states_at_the_fermi_level_per_eV_per_atom": 0.36, "mean_states_per_eV_per_atom_in_ranges_from_the_fermi_level": {"−1.5 to 0 eV": 0.65, "−0.3 to 0 eV": 0.65, "0 to 0.3 eV": 0.33, "0 to 1.5 eV": 0.69}, "shares_at_the_fermi_level_percent": {"U 5f": 45, "Si 3p": 19, "U 6d": 14, "Ir 5d": 11, "the rest": 10}, "states_at_the_fermi_level_per_eV_per_atom_of_its_element": {"U 6d": 0.25, "U 5f": 0.81, "Ir 5d": 0.2, "Si 3p": 0.12}}, "structure": {"cell": {"a": 4.18, "c": 9.813}, "sites": [["U", "2a", 0, 0, 0], ["Ir", "2a", 0, 0, 0.3444], ["Si", "2a", 0, 0, 0.5837], ["Si", "4b", 0, 0.5, 0.2321]], "relaxed_in": "r²SCAN", "starting_structure": "a calculated one from the Materials Project"}, "ground_state": {"method": "r²SCAN", "program": "our DFT code", "energy_above_hull_meV_per_atom": 0, "magnetic_order": "antiferromagnetic"}, "notes_on_the_results": {"notes": ["Within 1.5 eV of the Fermi level the density of states, per eV and atom and averaged over about 0.1 eV, is highest (1.28) at −0.40 eV. It stays above half of that from −0.68 to −0.18 eV. Within 1.5 eV of the Fermi level it is lowest (0.32) at +0.15 eV.", "The remaining notes are on the crystal's structure and ground state.", "The ground state's moments on uranium are the spins alone, without the orbital moments that spin–orbit coupling brings. The real moments on uranium, and their order, may be quite different, and in many such metals they vanish.", "In its magnetic order, a distortion strains the crystal by up to 0.3% and shifts atoms by up to 0.02 Å, which is averaged out in the structure that is given.", "Spin–orbit coupling takes the ground state's density of states at the Fermi level from 0.36 to 0.44 per eV per atom."]}, "run_times": {"this_property": ["Our DFT code, r²SCAN single point with density of states (10 atoms, 9×9×9 k-mesh, 17×17×17 k-mesh for the density of states, spin-polarised): 5.2 min on 16 vCPUs (AMD EPYC)."]}}